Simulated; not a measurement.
{"formula": "Ta4Nb3", "space_group": "R-3m", "property": "surface energy and work function", "of": {"face": "(1 0 -1 1)", "termination": "half a plane of Nb, with Nb at 0.57 Å and Ta at 1.14 Å beneath it as cut"}, "method": {"name": "r²SCAN on a slab", "program": "dft", "known_error": "In our r²SCAN tests, work functions were 0.2 eV too low on average and up to 0.7 (37 faces of 16 crystals), and five elements' mean surface energies within 21% of measurement; compounds' are untested."}, "notes": ["The surface stress is rough: in our test on one face of a metal, it went from 0.8 to 1.9 N/m with the mesh and the thickness.", "The cut leaves half of one plane on each side, and a face that ends in a whole plane can have very different values.", "The slab is bare and stoichiometric. A learned potential (PET-OMat) chose its cut and starting positions, from which r²SCAN relaxed it. A reconstruction may have been missed, and no other thickness was tried.", "The values leave out spin–orbit coupling."], "values": {"surface_energy_J_per_m2": 2.65, "work_function_eV": 3.82, "tensile_surface_stress_averaged_over_directions_N_per_m": 1.4, "outer_atoms_move_out_from_slab_middle_A": {"Nb": -0.35}}, "structure": {"cell": {"a": 4.67, "c": 20.072}, "sites": [["Ta", "6c", 0, 0, 0.2872], ["Ta", "6c", 0, 0, 0.4288], ["Nb", "3a", 0, 0, 0], ["Nb", "6c", 0, 0, 0.1432]], "relaxed_in": "r²SCAN", "starting_structure": "a calculated one from the Alexandria database", "slab": {"atoms": 56, "thickness_A": 15.9, "surface_cell": {"a": 7.21, "b": 9.34, "gamma": 71.1}}}, "ground_state": {"method": "r²SCAN", "program": "dft", "energy_above_hull_meV_per_atom": 11, "magnetic_order": "none"}, "notes_on_the_results": {"notes": ["The cut breaks 43.9 Ta–Nb (2.85 to 3.33 Å), 9.4 Nb–Nb (2.86 to 2.87 Å) and 9.4 Ta–Ta (2.87 to 3.27 Å) bonds per nm², for the two new faces together.", "Another cut of this face gives 2.68 J/m², as the mean of its two sides."]}, "run_times": {"this_property": ["The learned potential PET-OMat, first guess at the structure, which DFT may not use (7 atoms): 8 s on 4 vCPUs (AMD EPYC).", "The learned potential PET-OMat, screening and relaxations of candidate slabs, 3 runs (at most 112 atoms): from 24 s (1 face) to 2.1 min (16 faces) on 16 vCPUs, summing to 3.1 min.", "r²SCAN relaxation in a fixed cell, 4 runs (cell with vacuum): from 17 s (14 atoms, 64 k-points, 6 steps) to 2.4 min (56 atoms, 20 k-points, 7 steps) on 16 vCPUs, summing to 5.2 min.", "r²SCAN single point, 6 runs: from 26 s (14 atoms, 816 k-points) to 4.1 min (28 atoms, 144 k-points, cell with vacuum) on 16 vCPUs, summing to 10 min.", "r²SCAN single point, 2 runs: 47 s (14 atoms, 144 k-points, cell with vacuum) and 87 s (7 atoms, 1,440 k-points) on 4 vCPUs (Intel Xeon).", "Together these used 5.1 vCPU-hours.", "These runs were for 4 cuts of its faces together."]}}